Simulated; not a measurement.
{"formula": "ScRhIrSn", "space_group": "I-4m2", "property": "Mössbauer parameters", "of": {"nucleus": "193Ir"}, "method": {"name": "r²SCAN", "program": "dft", "known_error": "These runs use's own PAW data, which differ from the ground state's."}, "notes": ["Spin–orbit coupling is left out, which can move the gradients at and beside Ir and Sn. In our tests it moved some heavy elements' by next to nothing, and Bi's in Bi₂Se₃ by over half."], "structure": {"cell": {"a": 4.313, "c": 7.085}, "sites": [["Sc", "2a", 0, 0, 0], ["Rh", "2c", 0, 0.5, 0.25], ["Ir", "2d", 0, 0.5, 0.75], ["Sn", "2b", 0, 0, 0.5]], "relaxed_in": "r²SCAN", "starting_structure": "a calculated one from the Alexandria database"}, "values": {"sites": {"Ir": {"isomer_shift_mm_per_s": -0.29, "quadrupole_splitting_mm_per_s": 1.22, "Vzz_1e21_V_per_m2": 7.93, "asymmetry": 0, "Vzz_axis": "along c"}}}, "ground_state": {"method": "r²SCAN", "program": "dft", "energy_above_hull_meV_per_atom": 0, "magnetic_order": "none"}, "notes_on_the_results": {"notes": ["The parameters are for atoms at rest. Velocities are for the γ ray of 73 keV. The splitting has the sign of eQVzz, for the ground level's tabulated quadrupole moment Q of +751 mb (Stone, IAEA, INDC(NDS)-0833, 2021).", "By Löwdin's projections in the DFT code, Ir's d orbitals hold 8.20 electrons, and dxy + dx²−y² − (dxz + dyz)/2 − dz² is −0.06, with z along the axis of Vzz. These counts move charge from anions to cations, so they compare only between sites with like neighbours, and to about 0.03 electron. A positive imbalance makes Vzz more positive, but uneven p orbitals, which aren't counted, often outweigh it.", "The isomer shift is against Ir metal, from the density at the nucleus by a straight line that is fitted to the measured shifts of 7 sites. So few sites make the known error itself unsure, and five of them are complex ions, which we calculated in salts of our own choice.", "The remaining notes are on the crystal's structure and ground state.", "The crystal's relaxation began in space group F-43m with 4 atoms in the primitive cell, and didn't keep that symmetry."]}, "run_times": {"this_property": ["r²SCAN single point with electric field gradients (8 atoms, 3,072 k-points): 63 s on 4 vCPUs (Intel Xeon).", "r²SCAN single point with electric field gradients on a coarser k-mesh as a check (8 atoms, 1,440 k-points): 2.8 min on 4 vCPUs (Intel Xeon).", "r²SCAN single point (8 atoms, 1,728 k-points): 72 s on 4 vCPUs (AMD EPYC).", "Together these used 20 vCPU-minutes."]}}